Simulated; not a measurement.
{"reaction": "SnH3(OtBu) → SnH3(OH) + Me2C=CH2", "what": "Loss of an alkene from OtBu in (tert-butoxo)trihydridotin, in the gas", "ligands": {"OtBu": "tert-butoxo", "OH": "hydroxo"}, "about": "Each species is calculated as one uncharged molecule in vacuum, in its lowest form found, whatever its form in a real solid, liquid or vapour. Molecules are chosen to fill series, and some have never been made.", "series": ["Loss of an alkene from OtBu in MH3(OtBu), in the gas", "Loss of an alkene from X in SnH3X, in the gas", "Loss of an alkene from OtBu in Sn(OtBu)Z3, in the gas"], "method": {"program": "The DFT code, in Gaussian basis sets, with all electrons and scalar relativity (X2C).", "structures": "Shapes, conformers and spins were searched with the learned potential OrbMol-v2. The lowest few of each spin were then relaxed in PBE0-D3(BJ), which also gave the harmonic vibrations. That used x2c-TZVPPall on C and H, and the energies' basis on other atoms.", "energies": "Single points on those structures, each with a search for lower electronic states, in x2c-TZVPPall (quadruple zeta from K on) with added diffuse functions, and with no counterpoise correction. Open shells are unrestricted, and so is a singlet where that lowers it. Each species has the spin that is lowest in ωB97M-V, which is the main method. ωB97M(2) is a double hybrid.", "CCSD(T)": "On restricted Hartree–Fock orbitals, in x2c-TZVPPall, plus MP2's change on going to x2c-QZVPPall with added diffuse functions. Hf to Hg instead have cc-pwCVTZ-PP and cc-pwCVQZ-PP, with core potentials. The valence is correlated, with any shells just under it, and the rest is frozen. It isn't extrapolated to a complete basis.", "thermal_terms": "An ideal gas at 1 bar, of rigid rotors with PBE0-D3(BJ)'s unscaled harmonic vibrations. The entropy of modes under about 100 cm⁻¹ is damped by Grimme's formula. Only one conformer counts, so entropies and free energies of floppy molecules are rough. All the methods share these terms, and the spin–orbit shift.", "charges_and_bond_orders": "Intrinsic charges and spin populations come from the DFT code's own form of intrinsic atomic orbitals, and bond orders are Wiberg–Mayer indices in similar orbitals.", "spin_orbit_coupling": "Its shift is that of self-consistent two-component PBE0, in a triple-zeta basis with spin–orbit core potentials on heavy atoms. A light degenerate radical has its first-order lowering instead, and a free F, Cl or Br atom has its hydride's shift plus that lowering (an atom's from the DFT code's built-in PBE atom)."}, "check_against_measurements": "This kind of step is unchecked, as the check had no such case. On 16 measured enthalpies of reductive elimination (of H2, CH4, SiH4 or a halogen, mostly from groups 13 and 14), ωB97M-V is off by a mean of 11 kJ/mol (3.7%), and passes the marks that were set beforehand.", "check_of_the_search": "Of 139 random reactions that were searched again, with 2.5 times the effort and other random starts, 0 of 263 species and 2 of 32 saddles came out over 4 kJ/mol lower. The largest fall in a barrier was 41 kJ/mol (13%). The reaction enthalpies moved by a mean of 0.1 kJ/mol (0.04%). That leaves out 1 whose repeat hadn't ended.", "products_less_reactants": {"enthalpy_at_298_K_kJ_per_mol": {"ωB97M-V": 59.8, "PBE0-D3(BJ)": 63.4, "r²SCAN-D4": 60.8, "ωB97M(2)": 62.0, "CCSD(T)": 59.2}, "agreement": "The 5 values agree on its sign. They span 4 kJ/mol, or 7% of ωB97M-V's.", "its_parts_kJ_per_mol": {"ωB97M-V electronic energy": 68.8, "spin–orbit shift": 0.0, "PBE0-D3(BJ) zero-point energy": -12.3, "heating to 298 K": 3.3}, "PBE0-D3(BJ)_entropy_at_298_K_J_per_mol_K": 177, "ωB97M-V_Gibbs_energy_at_1_bar_kJ_per_mol": {"298 K": 7, "500 K": -30, "700 K": -66}, "D3(BJ)_dispersion's_part_of_PBE0's_value_kJ_per_mol": 13.7}, "barrier": {"path": "One step, in the reactant's spin, in which a hydrogen moves from the alkyl group's second carbon to the ligand's donor atom, whose bond to that group breaks. No other mechanism was searched, and one may be faster.", "search": "It's the lowest found in 16 tries with the learned potential OrbMol-v2, refined in PBE0-D3(BJ). It was followed downhill to both sides in PBE0-D3(BJ) too.", "check_against_measurements": "This kind of step is unchecked, as the check had no such case. A check on 9 measured activation energies (of β-hydride elimination from alkyls of B, Al and Ga, and of the decay of SiH4, Si2H6 and GeH4) missed its marks, as only 5 gave a saddle in PBE0. With ωB97M-V added for such saddles, 9 of the same cases give one, and ωB97M-V is off by a mean of 10 kJ/mol (6.3%), and most on Si2H6, whose saddle lies under its products. Its changes between like molecules are 83% off, and too few are clear for a verdict.", "from_the_separate_reactants_to_the_saddle_without_tunnelling": {"enthalpy_at_298_K_kJ_per_mol": {"ωB97M-V": 244.9, "PBE0-D3(BJ)": 234.6, "r²SCAN-D4": 219.1, "ωB97M(2)": 244.0, "CCSD(T)": 248.5}, "agreement": "The 5 values agree on its sign. They span 29 kJ/mol, or 12% of ωB97M-V's.", "its_parts_kJ_per_mol": {"ωB97M-V electronic energy": 264.8, "spin–orbit shift": 0.0, "PBE0-D3(BJ) zero-point energy": -21.7, "heating to 298 K": 1.7}, "PBE0-D3(BJ)_entropy_at_298_K_J_per_mol_K": 18, "ωB97M-V_Gibbs_energy_at_1_bar_kJ_per_mol": {"298 K": 240, "500 K": 237, "700 K": 234}, "D3(BJ)_dispersion's_part_of_PBE0's_value_kJ_per_mol": 1.6}, "saddle_in_PBE0-D3(BJ)": {"imaginary_wavenumber_cm⁻¹": 1711, "breaking": [{"bond": "C–H", "length_Å": 1.332, "order": 0.44}, {"bond": "O–C", "length_Å": 1.993, "order": 0.38}], "forming": [{"bond": "O–H", "length_Å": 1.287, "order": 0.36}], "moving_hydrogen's_intrinsic_charge_e": 0.33, "centre's_intrinsic_charge_e": 0.9, "atoms_Å": "Sn 0.000 0.000 0.000; H -1.005 0.627 -1.240; H -0.760 0.178 1.530; H 0.373 -1.645 -0.305; C 3.114 1.695 2.247; C 2.544 2.504 1.135; C 3.320 2.768 -0.019; C 1.377 3.371 1.458; O 1.650 1.054 0.101; H 3.669 2.372 2.907; H 2.337 1.210 2.836; H 3.805 0.944 1.870; H 2.551 1.777 -0.466; H 3.099 3.668 -0.581; H 4.356 2.448 -0.015; H 0.913 3.760 0.553; H 1.739 4.222 2.045; H 0.631 2.845 2.053"}}, "rates": {"method": "Transition-state theory for this one path, with no tunnelling or recrossing. It's capped where the step or its reverse would outrun the collisions of hard spheres 5 Å across. It's the forward rate alone, in the high-pressure limit, so a small molecule at a reactor's pressure can be far slower, and a surface far faster. The rates aren't checked against measurements, and an error of 10 kJ/mol changes one 8-fold at 300 °C. The methods share their entropies, whose error can be tenfold too, and isn't in the spread.", "200 °C": {"log10_of_the_rate_per_s": {"ωB97M-V": -13.2, "PBE0-D3(BJ)": -12.1, "r²SCAN-D4": -10.3, "ωB97M(2)": -13.1, "CCSD(T)": -13.6}, "spread_across_methods_in_powers_of_ten": 3.2, "in_ωB97M-V": {"set_by": "the saddle", "ΔH_kJ_per_mol": 246, "log10_of_the_prefactor_of_exp(−ΔH/RT)_per_s": 13.9}}, "300 °C": {"log10_of_the_rate_per_s": {"ωB97M-V": -8.4, "PBE0-D3(BJ)": -7.5, "r²SCAN-D4": -6.1, "ωB97M(2)": -8.3, "CCSD(T)": -8.7}, "spread_across_methods_in_powers_of_ten": 2.7, "in_ωB97M-V": {"set_by": "the saddle", "ΔH_kJ_per_mol": 246, "log10_of_the_prefactor_of_exp(−ΔH/RT)_per_s": 14.0}}, "400 °C": {"log10_of_the_rate_per_s": {"ωB97M-V": -5.1, "PBE0-D3(BJ)": -4.3, "r²SCAN-D4": -3.1, "ωB97M(2)": -5.0, "CCSD(T)": -5.3}, "spread_across_methods_in_powers_of_ten": 2.3, "in_ωB97M-V": {"set_by": "the saddle", "ΔH_kJ_per_mol": 246, "log10_of_the_prefactor_of_exp(−ΔH/RT)_per_s": 14.0}}}, "species": [{"species": "SnH3(OtBu)", "name": "(tert-butoxo)trihydridotin", "formula": "C4H12OSn", "spin": "singlet", "starts_relaxed": {"by the learned potential": 24, "by DFT, until clearly higher": 3}, "in_PBE0-D3(BJ)": {"bonds_to_the_centre": [{"ligand": "H", "count": 2, "distances_Å": {"Sn–H": 1.712}, "bond_order": 0.91, "relaxed_force_constant_N_per_m": 216, "ligand's_intrinsic_charge_e": -0.16}, {"ligand": "H", "count": 1, "distances_Å": {"Sn–H": 1.702}, "bond_order": 0.94, "relaxed_force_constant_N_per_m": 226, "ligand's_intrinsic_charge_e": -0.13}, {"ligand": "OtBu", "count": 1, "distances_Å": {"Sn–O": 1.969}, "bond_order": 0.73, "relaxed_force_constant_N_per_m": 310, "ligand's_intrinsic_charge_e": -0.47}], "angles_degrees": {"H–Sn–H": [111, 112, 113], "H–Sn–O": [102, 109, 110]}, "centre's_charge_e": {"intrinsic": 0.93, "Bader": 1.68}, "dipole_moment_D": 1.18, "highest_filled_level_eV": -7.39, "orbital_gap_eV": 6.99, "zero_point_energy_kJ_per_mol": 382.1, "entropy_at_298_K_J_per_mol_K": 400, "strongest_harmonic_infrared_bands_[cm⁻¹,km/mol]": [[692, 209], [704, 152], [1225, 139], [1932, 255], [1971, 134]], "atoms_Å": "Sn 0.000 0.000 0.000; H -0.951 1.300 -0.578; H -0.918 -1.149 0.856; H 0.901 -0.705 -1.271; C 3.056 1.739 2.394; C 2.002 1.841 1.302; C 2.674 1.979 -0.058; C 1.088 3.032 1.564; O 1.254 0.636 1.379; H 3.671 2.640 2.433; H 2.574 1.603 3.364; H 3.703 0.880 2.212; H 1.932 2.082 -0.857; H 3.311 2.864 -0.095; H 3.289 1.102 -0.268; H 0.318 3.110 0.793; H 1.652 3.968 1.570; H 0.596 2.918 2.531"}}, {"species": "SnH3(OH)", "name": "trihydrido(hydroxo)tin", "formula": "H4OSn", "spin": "singlet", "starts_relaxed": {"by the learned potential": 24, "by DFT, until clearly higher": 3}, "in_PBE0-D3(BJ)": {"bonds_to_the_centre": [{"ligand": "H", "count": 2, "distances_Å": {"Sn–H": 1.71}, "bond_order": 0.91, "relaxed_force_constant_N_per_m": 218, "ligand's_intrinsic_charge_e": -0.16}, {"ligand": "H", "count": 1, "distances_Å": {"Sn–H": 1.7}, "bond_order": 0.94, "relaxed_force_constant_N_per_m": 228, "ligand's_intrinsic_charge_e": -0.14}, {"ligand": "OH", "count": 1, "distances_Å": {"Sn–O": 1.974}, "bond_order": 0.75, "relaxed_force_constant_N_per_m": 318, "ligand's_intrinsic_charge_e": -0.5}], "angles_degrees": {"H–Sn–H": [111, 113], "H–Sn–O": [103, 108]}, "centre's_charge_e": {"intrinsic": 0.96, "Bader": 1.68}, "dipole_moment_D": 1.69, "highest_filled_level_eV": -8.26, "orbital_gap_eV": 7.51, "zero_point_energy_kJ_per_mol": 86.5, "entropy_at_298_K_J_per_mol_K": 287, "strongest_harmonic_infrared_bands_[cm⁻¹,km/mol]": [[495, 88], [611, 135], [699, 152], [1935, 285], [1979, 120]], "atoms_Å": "Sn 0.000 0.000 0.000; H -1.239 -0.992 -0.638; H 1.416 -0.910 0.309; H -0.509 0.907 1.345; O 0.432 1.390 -1.333; H 0.744 1.036 -2.166"}}, {"species": "Me2C=CH2", "name": "isobutene", "formula": "C4H8", "smiles": "C=C(C)C", "spin": "singlet"}], "run_times": ["search over shapes, conformers and spins, with the learned potential OrbMol-v2, 3 runs (6 to 18 atoms): 18 to 55 s each on 4 vCPUs (AMD EPYC, Intel Xeon).", "PBE0-D3(BJ) relaxations and vibrations, in the DFT code (18 atoms): 244 s on 8 vCPUs (AMD EPYC).", "single points in four functionals, with PBE0's charges and bond orders, in the DFT code, 2 runs (18 atoms): 142 to 149 s each on 8 vCPUs (AMD EPYC).", "PBE0-D3(BJ) relaxations and vibrations, in the DFT code, 2 runs (6 to 12 atoms): 16 to 59 s each on 4 vCPUs (AMD EPYC).", "single points in four functionals, with PBE0's charges and bond orders, in the DFT code, 2 runs (6 to 12 atoms): 34 to 53 s each on 4 vCPUs (AMD EPYC).", "PBE0 single points without and with spin–orbit coupling, in the DFT code, 4 runs (6 to 18 atoms): 4 to 19 s each on 4 vCPUs (AMD EPYC).", "CCSD(T) in a triple-zeta basis, and MP2 in a quadruple-zeta one, in the DFT code, 2 runs (18 atoms): 203 to 238 s each on 16 vCPUs (AMD EPYC).", "CCSD(T) in a triple-zeta basis, and MP2 in a quadruple-zeta one, in the DFT code, 2 runs (6 to 12 atoms): 11 to 16 s each on 8 vCPUs (AMD EPYC).", "search for the saddle point, with the learned potential OrbMol-v2 (18 atoms): 318 s on 4 vCPUs (AMD EPYC).", "PBE0-D3(BJ) saddle search and vibrations, in the DFT code (18 atoms): 483 s on 8 vCPUs (AMD EPYC)."]}